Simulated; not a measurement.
{"formula": "NiRhIr2", "space_group": "Pmm2", "property": "Bader charges", "method": {"name": "r²SCAN, with Bader's analysis of the density", "program": "our DFT code", "known_error": "In our tests on over 100 crystals, our DFT code's and VASP's mean charges of an element differed by 0.01 e in the median, and by about 0.3 e at most, in perchlorates, where our DFT code's match a calculation with all the electrons."}, "notes": ["Sites are numbered by element in the order of the structure's list, and are given only where an element's atoms differ by 0.05 e or more.", "A Bader charge is not an oxidation state: in a salt it's usually smaller, and in an alloy it also counts how the atoms share the space.", "Our own script averages the atoms' charges, and gives any maximum of the density on a bond between two like atoms of a non-metal or metalloid to those atoms.", "Electrons between the atoms, as in an electride, count as an atom's unless the density has a maximum there.", "The values leave out spin–orbit coupling."], "caution": "The crystal's structure or ground state is in some doubt; see the notes after the results.", "values": {"mean_charges_e": {"Ni": 0.27, "Rh": -0.02, "Ir": -0.12}, "charges_of_unlike_sites_e": {"Ir1": -0.08, "Ir2": -0.16}, "mean_basin_volumes_Å3": {"Ni": 10.0, "Rh": 13.5, "Ir": 14.7}}, "structure": {"cell": {"a": 2.69, "b": 3.732, "c": 5.283}, "sites": [["Ni", "1a", 0, 0, 0], ["Rh", "1d", 0.5, 0.5, 0.2446], ["Ir", "1a", 0, 0, 0.5045], ["Ir", "1d", 0.5, 0.5, 0.756]], "relaxed_in": "r²SCAN", "starting_structure": "a calculated one from the Alexandria database"}, "ground_state": {"method": "r²SCAN", "program": "our DFT code", "energy_above_hull_meV_per_atom": 28, "magnetic_order": "antiferromagnetic", "kind_of_order_is_decided_in_this_method": false}, "notes_on_the_results": {"notes": ["The remaining notes are on the crystal's structure and ground state.", "The magnetic order is undecided, since the lowest states are too close to rank with confidence. DFT often gives a metal weak moments that the real one lacks, so this one's may not be real."]}, "run_times": {"this_property": ["Our DFT code, r²SCAN single point with Bader charges (8 atoms, 1,944 k-points, spin-polarised): 2.0 min on 16 vCPUs (Intel Xeon)."]}}